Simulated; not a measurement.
{"material": "P4₁2₁2 Ti₅Si₄(001) on I4₁md NbP(001)", "family": "joints between two conductors", "design": {"substrate": "NbP", "film": "Ti5Si4", "fit": 1}, "method": "One abrupt interface between two stoichiometric slabs in vacuum, at 0 K, with the film strained to the substrate. Indices are on the axes of each space group's standard setting. Each crystal was relaxed beforehand in r²SCAN+rVV10 in VASP. The learned potential PET-MAD ranked its faces and endings, and with D3 chose the arrangement, and but for magnetic metals and some other magnets set the film's thinning and inner displacements and each slab's far face, which DFT holds as they are. On earlier builds of our DFT code (PAW, 480 eV, dipole correction), r²SCAN+rVV10 first relaxed up to 6 Å on each side of the interface, and the same atoms of each slab alone, for up to three pairs of endings. The reported pair is the one that then had the highest work of separation less the cost of its two cuts, which is the potential's less what the bare slabs gain in DFT. The (001) of NbP is cut with its metal outermost. Wherever its bare slab's outer plane isn't yet wholly of P, the method starts that slab again with its outer bilayer slid and turned over, so that each Nb lies over an atom of P in the next bilayer, and each P over one of Nb. The film is then joined to the substrate again. PET-MAD, with D3, tries 48 placings of the two relaxed slabs as rigid bodies, and r²SCAN+rVV10 relaxes the best. That cell ends 0.08 J/m² above the first, so the first is reported. In the reported joined cell, NbP's outer plane is still wholly of Nb. The other bare slab is the search's own, and may not be its lowest.", "check_against_measurements": {"summary": "The works were compared with published values for 30 pairs. The 6 pairs of solid elements, whose values rest on estimated surface energies, were 0.27 J/m² off (root mean square), but the 24 of a metal on a carbide, nitride or boride, mostly measured as liquid drops and then raised by 28% (the median by which the solid metals' calculated surface energies exceed their liquids' measured surface tensions), were 1.3 J/m² too high on average, and their differences hardly beat predicting none (1.15 against 1.26 J/m²). The work functions of 41 faces, nearly all of elements, were 0.31 eV off, and 0.11 eV too low on average. Works between other compounds, and the distance, are unchecked. About a fifth of the library was added after this comparison: most of its magnets, ordered alloys and semimetals, every crystal of over 24 atoms, and those with Pr, Nd or a noble gas.", "properties": {"work of separation": {"bar": "missed, with an error in a change of 1.18 J/m², against a bar of 0.45 and 1.44 for predicting no change", "least_change_taken_as_resolved": "1.45 J/m²"}, "contact potential": {"bar": "missed, with an error in a change of 0.41 eV, against a bar of 0.30 and 0.82 for predicting no change", "least_change_taken_as_resolved": "0.45 eV"}}}, "warnings": ["Only those faces of Ti₅Si₄ that have small cells were tried, so it may have one of lower energy.", "Nothing tests how far the two crystals would react in time, or whether this interface could be grown. Other faces, endings or oxygen contents can give very different values."], "caution": "Some of these results are doubtful; see the notes after them.", "substrate": {"formula": "NbP", "space_group": "I4_1md", "lattice_lengths_A": [3.334, 3.334, 11.399], "face": "(001)", "cells_in_the_ending": 1, "outer_planes_before_relaxing": "Nb, P at 0.9 Å, Nb at 2.8 Å", "on_the_relaxed_bare_face": "each element's outermost atom lies at a depth of 0.0 Å for P and 0.9 Å for Nb", "bare_work_function_eV": 4.58}, "film": {"formula": "Ti5Si4", "space_group": "P4_12_12", "lattice_lengths_A": [6.679, 6.679, 12.144], "face": "(001)", "cells_in_the_ending": 1, "outer_planes_before_relaxing": "Ti, Si₂ at 0.5 Å, Ti₂ at 1.1 Å, Si₂ at 1.8 Å", "on_the_relaxed_bare_face": "each element's outermost atom lies at a depth of 0.0 Å for Si and 0.1 Å for Ti", "note": "The lattice lengths are the unstrained crystal's, and the bare levels the strained film's.", "bare_work_function_eV": 4.4}, "fit": "1 cell of Ti₅Si₄(001) on 4 of NbP(001), with [100] along [010], in 44.5 Å² and 76 atoms; the film is strained by −0.1% and −0.1% in the plane and +0.2% along its normal", "values": {"work_of_separation_J_per_m2": 2.73, "shortest_distance_across_A": null, "contact_potential_eV": -0.18}, "standard_errors": {"work_of_separation_J_per_m2": 0.02, "shortest_distance_across_A": null, "contact_potential_eV": 0.41}, "definitions": {"work_of_separation_J_per_m2": "The energy to part the interface into two relaxed slabs, with the film still strained.", "shortest_distance_across_A": "The shortest distance between an atom of the substrate and one of the film.", "contact_potential_eV": "The film's work function less the substrate's, on the bare faces that join.", "standard_errors": "Rough allowances for tied endings, a field in a slab, charge in r²SCAN's bands or a semimetal's gap on the k-mesh. They aren't statistical, and leave out the method's own error."}, "search": ["the learned potential PET-MAD, with D3's dispersion, relaxed 48 placings of 3 pairs of endings, and has a work of separation of 4.34 J/m² for this one, against its own bare slabs", "NbP ends, before relaxing and in one cell of its face, in Nb, P at 0.9 Å, Nb at 2.8 Å", "Ti₅Si₄ ends, before relaxing and in one cell of its face, in Ti, Si₂ at 0.5 Å, Ti₂ at 1.1 Å, Si₂ at 1.8 Å", "Ti₅Si₄ is chiral, and the search may have laid it in either hand"], "other_endings": ["ranked 0.04 J/m² behind, before the first pair was started again, was the pair with Ti₅Si₄ ending in Ti, Ti at 0.4 Å, Si₂ at 0.9 Å, Ti₂ at 1.5 Å", "ranked 0.29 J/m² behind, before the first pair was started again, was the pair with Ti₅Si₄ ending in Si, Ti at 0.4 Å, Ti at 0.8 Å, Ti at 1.2 Å (the cut goes through a plane of Si₂, and leaves it partly filled, with Si)", "only the first pair of endings was started again, so the others' values aren't given", "another pair of endings tied with the first, in that ranking or in the potential's alone"], "bonding": null, "structure": {"cell_A": [[6.669, 0.0, 0.0], [0.0, 6.669, 0.0], [0.0, 0.0, 38.4]], "symbols": "P Nb P Nb P Nb P Nb P Nb P Nb P Nb P Nb P Nb P Nb P Nb P Nb P Nb P Nb P Nb P Nb P Nb P Nb P Nb P Nb Ti Ti Si Si Ti Ti Si Si Ti Ti Ti Si Si Ti Ti Si Si Ti Ti Ti Si Si Ti Ti Si Si Ti Ti Ti Si Si Ti Ti Si Si Ti", "substrate_atoms": 40, "positions_from_the_learned_potential_A": [[1.67, 1.66, 6.66], [3.34, 3.33, 7.54], [0.0, 1.66, 9.48], [1.67, 3.33, 10.44], [0.0, 0.0, 12.33], [1.67, 1.67, 13.28], [1.65, 0.01, 15.18], [3.34, 1.65, 16.12], [1.66, 1.68, 17.98], [3.31, 3.32, 18.72], [1.67, 4.99, 6.66], [3.34, 6.66, 7.54], [0.0, 4.99, 9.48], [1.67, 6.66, 10.44], [0.0, 3.33, 12.33], [1.67, 5.0, 13.28], [1.66, 3.33, 15.18], [3.31, 5.01, 16.09], [1.65, 5.01, 18.05], [3.36, 6.63, 18.98], [5.0, 1.66, 6.66], [0.0, 3.33, 7.54], [3.34, 1.66, 9.48], [5.0, 3.33, 10.44], [3.33, 0.0, 12.33], [5.0, 1.67, 13.28], [5.0, 6.66, 15.18], [6.65, 1.67, 16.12], [5.0, 1.66, 18.06], [6.61, 3.36, 18.98], [5.0, 4.99, 6.66], [0.0, 6.66, 7.54], [3.34, 4.99, 9.48], [5.0, 6.66, 10.44], [3.33, 3.33, 12.33], [5.0, 5.0, 13.28], [4.99, 3.34, 15.18], [0.01, 5.0, 16.11], [5.0, 5.02, 17.96], [0.03, 0.04, 18.81], [6.07, 3.61, 31.74], [3.92, 5.82, 31.17], [1.88, 4.06, 31.28], [5.67, 1.13, 30.97], [3.79, 2.63, 30.41], [0.47, 5.91, 30.31], [2.47, 0.58, 29.69], [5.2, 4.48, 29.56], [0.49, 2.58, 29.3], [2.67, 4.74, 28.84], [4.82, 0.23, 28.41], [2.85, 2.26, 28.06], [0.16, 4.93, 27.89], [1.56, 0.19, 27.33], [4.84, 3.52, 27.24], [6.24, 1.6, 26.73], [3.53, 5.56, 26.56], [1.55, 3.58, 26.18], [3.72, 1.39, 25.79], [5.9, 5.89, 25.35], [1.21, 1.18, 25.0], [3.88, 3.87, 24.93], [5.89, 2.56, 24.31], [2.56, 5.93, 24.23], [0.66, 4.53, 23.64], [4.6, 0.62, 23.49], [2.51, 2.51, 23.21], [0.39, 0.36, 22.59], [4.87, 4.81, 22.8], [0.11, 2.96, 21.89], [2.98, 0.09, 21.81], [1.5, 4.94, 20.91], [4.96, 1.53, 20.89], [3.58, 3.59, 21.14], [5.61, 5.62, 20.69], [1.74, 1.76, 20.48]], "relaxed_positions_A": [[1.67, 1.66, 6.66], [3.34, 3.33, 7.54], [0.0, 1.66, 9.48], [1.67, 3.33, 10.44], [0.0, 0.0, 12.33], [1.67, 1.67, 13.28], [1.66, 0.0, 15.18], [3.34, 1.66, 16.13], [1.66, 1.66, 18.01], [3.3, 3.32, 18.78], [1.67, 4.99, 6.66], [3.34, 6.66, 7.54], [0.0, 4.99, 9.48], [1.67, 6.66, 10.44], [0.0, 3.33, 12.33], [1.67, 5.0, 13.28], [1.66, 3.33, 15.19], [3.32, 5.01, 16.12], [1.65, 5.02, 18.08], [3.35, 6.63, 19.04], [5.0, 1.66, 6.66], [0.0, 3.33, 7.54], [3.34, 1.66, 9.48], [5.0, 3.33, 10.44], [3.33, 0.0, 12.33], [5.0, 1.67, 13.28], [5.0, 6.67, 15.18], [6.66, 1.67, 16.15], [5.0, 1.65, 18.09], [6.62, 3.35, 19.03], [5.0, 4.99, 6.66], [0.0, 6.66, 7.54], [3.34, 4.99, 9.48], [5.0, 6.66, 10.44], [3.33, 3.33, 12.33], [5.0, 5.0, 13.28], [5.0, 3.33, 15.18], [-0.0, 5.01, 16.14], [4.99, 5.01, 18.0], [0.02, 0.04, 18.91], [6.13, 3.61, 31.84], [3.99, 5.82, 31.26], [1.94, 4.06, 31.38], [5.73, 1.13, 31.06], [3.85, 2.63, 30.5], [0.53, 5.91, 30.41], [2.53, 0.58, 29.79], [5.27, 4.48, 29.65], [0.55, 2.58, 29.4], [2.73, 4.74, 28.93], [4.88, 0.23, 28.5], [2.92, 2.26, 28.15], [0.22, 4.93, 27.98], [1.62, 0.19, 27.43], [4.9, 3.52, 27.34], [6.31, 1.6, 26.83], [3.59, 5.57, 26.65], [1.61, 3.58, 26.27], [3.79, 1.39, 25.89], [5.95, 5.9, 25.44], [1.26, 1.19, 25.08], [3.93, 3.87, 25.03], [5.96, 2.57, 24.4], [2.63, 5.94, 24.31], [0.73, 4.54, 23.74], [4.66, 0.64, 23.55], [2.59, 2.53, 23.25], [0.44, 0.38, 22.66], [4.94, 4.79, 22.91], [0.18, 2.98, 21.99], [3.02, 0.13, 21.89], [1.5, 4.97, 20.96], [5.0, 1.57, 20.97], [3.72, 3.75, 21.13], [5.59, 5.63, 20.79], [1.78, 1.81, 20.56]], "largest_force_eV_per_A": 0.044}, "notes_on_the_results": {"warnings": ["Alone, the slab of NbP has rearranged, moving an atom of Nb by 2.0 Å. Its bare levels are that slab's, and the work is measured against it.", "The new slab is one more start, and not a search of the face's reconstructions, and the second joined cell is one more placing. A lower joined cell would have a higher work, and could have another line-up and dipole. The comparison with measurements had each search's own bare slabs and joined cell, so it doesn't test a work that is found this way.", "The pairs of endings were ranked before this one was started again, and another could come first if it were too. The standard errors don't allow for that.", "The two joined cells are within 0.15 J/m² of each other, so either may form."], "why_null": "Values of shortest_distance_across_A and bonding that aren't known to be sound are left out."}, "run_times": ["structure search with the learned potential PET-MAD and D3 (76 atoms): 185 s on 16 vCPUs (AMD EPYC).", "r²SCAN+rVV10 relaxation of a slab in our DFT code, 7 runs (36 to 76 atoms): 69 to 281 s each on 16 vCPUs (AMD EPYC, Intel Xeon).", "r²SCAN+rVV10 single point of a slab in our DFT code, 7 runs (36 to 76 atoms): 24 to 126 s each on 16 vCPUs (AMD EPYC).", "r²SCAN+rVV10 single point of a slab in our DFT code, 2 runs (76 atoms): 87 to 127 s each on 16 vCPUs (AMD EPYC).", "r²SCAN+rVV10 single point of a slab in our DFT code, 3 runs (36 to 40 atoms): 36 to 155 s each on 8 vCPUs (AMD EPYC, Intel Xeon).", "r²SCAN+rVV10 relaxation of a slab in our DFT code (40 atoms): 76 s on 8 vCPUs (AMD EPYC).", "search of a film's placings with the learned potential PET-MAD and D3 (76 atoms): 86 s on 16 vCPUs (AMD EPYC).", "r²SCAN+rVV10 relaxation of a slab in our DFT code (76 atoms): 152 s on 16 vCPUs (AMD EPYC)."]}